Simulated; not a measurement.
{"formula": "Mn4PaSnS8", "space_group": "R3m", "property": "relaxed structure and formation energy", "method": {"name": "r²SCAN", "program": "dft", "known_error": "On compounds of Pa to Cm in our tests, with or without rVV10, it missed over 50 measured formation enthalpies by 0.07 to 0.08 eV per atom and 147 volumes by 2.2% on average. Its competing phases and elements may have used any of our builds. Put on one zero, their energies agreed within 0.13 meV per atom in nine of ten, but about one magnetic run in fifty ended in another state."}, "notes": ["A learned potential took the relaxation's first steps, and DFT finished it. No distortion of lower symmetry was looked for, except any that an order of spins or orbitals brings, so the crystal may be unstable against one.", "The values with spin–orbit coupling rest on a further run, with no atom moved and the spins started along c. All the others leave it out. With Pa to Cm we haven't tested the coupling's effect on the formation energy against measurement, and it can differ much between functionals and between programs.", "The hull is built from a list of measured and predicted phases of these elements, in the same method. Most of those were relaxed by a learned potential and then loosely by DFT, which in a few left the potential's cell as it was.", "In our tests the cohesive energies of 22 transition metals missed by 0.4 eV per atom on average, and a compound carries its elements' errors in proportion.", "In our tests the cohesive energies of Th to Cm missed by up to 1 eV per atom.", "The states at the Fermi level are averaged over about 0.1 eV.", "A label such as Mn1 counts that element's sites, in the structure's order.", "Our list of phases has no other structure of this formula, so none was compared.", "Few compounds of Pa have been made, so a missing competing phase is likelier than usual.", "Protactinium has no stable isotope, so this crystal is radioactive.", "Without a U, r²SCAN can turn an insulating sulfide or selenide with moments into a metal, as r²SCAN did GaV₄S₈ in our tests, though most such metals had no gap in HSE06 either.", "r²SCAN can give a metal moments that are too large, or that the real one lacks, and can choose the wrong order."], "values": {"formation_energy_eV_per_atom": -1.106, "energy_above_hull_meV_per_atom": 64, "cohesive_energy_eV_per_atom": 4.4, "band_gap_eV": 0.0, "states_at_fermi_level_per_eV_per_atom": 0.15, "unenhanced_sommerfeld_coefficient_mJ_per_K2_per_mol_of_atoms": 0.36, "density_g_per_cm3": 4.45, "volume_Å3_per_atom": 22.01, "magnetic_order": "ferrimagnetic", "kind_of_order_is_decided_in_this_method": true, "net_moment_μB_per_formula_unit": 9.34, "formation_energy_with_spin_orbit_eV_per_atom": -1.109, "band_gap_with_spin_orbit_eV": 0.0, "states_at_fermi_level_with_spin_orbit_per_eV_per_atom": 0.16, "dimensions_of_bonding": 3, "is_polar": true, "nearest_neighbours_Å": {"Mn–S": 2.36, "Sn–S": 2.5, "Pa–S": 2.63}, "neighbours": {"Mn1": "4 S (1 at 2.36 and 3 at 2.43 Å) [MnS₄ tetrahedron, angles 105 to 113°]", "Mn2": "6 S at 2.50 to 2.62 Å [MnS₆ octahedron, angles 81 to 96°]", "Pa": "6 S (3 at 2.63 and 3 at 2.69 Å) [PaS₆ octahedron, angles 84 to 93°]", "Sn": "4 S (1 at 2.50 and 3 at 2.55 Å) [SnS₄ tetrahedron, angles 103 to 116°]", "S1": "4 Mn (1 at 2.36 and 3 at 2.50 Å)", "S2": "1 Sn at 2.50 Å and 3 Mn at 2.55 Å", "S3": "1 Sn at 2.55 Å, 2 Mn at 2.61 Å and 1 Pa at 2.69 Å", "S4": "3 Mn (1 at 2.43 and 2 at 2.62 Å) and 1 Pa at 2.63 Å"}, "shortest_distances_of_other_pairs_Å": {"Mn–Mn": 3.65, "Mn–Pa": 3.73}, "lowest_mixture_of_other_formulas": [{"formula": "MnS", "space_group": "F-43m", "share_of_atoms": 0.571, "formation_energy_eV_per_atom": -1.12, "structure_is_from": "the Materials Project"}, {"formula": "Pa2S5", "space_group": "C2/c", "share_of_atoms": 0.25, "formation_energy_eV_per_atom": -1.766, "structure_is_from": "Alexandria"}, {"formula": "Sn2S3", "space_group": "Pnma", "share_of_atoms": 0.179, "formation_energy_eV_per_atom": -0.491, "structure_is_from": "the Materials Project"}], "energy_above_that_mixture_meV_per_atom": 64}, "structure": {"cell": {"a": 7.564, "c": 18.656}, "sites": [["Mn", "3a", 0, 0, 0], ["Mn", "9b", 0.1607, 0.8393, 0.1993], ["Pa", "3a", 0, 0, 0.3641], ["Sn", "3a", 0, 0, 0.7297], ["S", "3a", 0, 0, 0.1268], ["S", "3a", 0, 0, 0.5954], ["S", "9b", 0.1583, 0.8417, 0.4555], ["S", "9b", 0.1703, 0.8297, 0.9481]], "relaxed_in": "r²SCAN", "before_relaxation": {"source": "a calculated one from the Alexandria database", "space_group": "R3m", "cell": {"a": 7.514, "c": 18.663}, "sites": [["Mn", "3a", 0, 0, 0], ["Mn", "9b", 0.161, 0.839, 0.1996], ["Pa", "3a", 0, 0, 0.3641], ["Sn", "3a", 0, 0, 0.7296], ["S", "3a", 0, 0, 0.1262], ["S", "3a", 0, 0, 0.5934], ["S", "9b", 0.1565, 0.8435, 0.4581], ["S", "9b", 0.1691, 0.8309, 0.947]]}}, "notes_on_the_results": {"notes": ["Through its 4 S, Mn1 shares corners with 9 Mn (Mn–S–Mn 123 to 128°) and 3 Pa. Through its 6 S, Mn2 shares edges with 4 Mn and 2 Pa, and corners with 3 Mn (Mn–S–Mn 123 to 128°) and 3 Sn. Through its 6 S, Pa shares edges with 6 Mn, and corners with 3 Mn and 3 Sn. Through its 4 S, Sn shares corners with 9 Mn and 3 Pa.", "The formation energy is relative to antiferromagnetic δ-Mn (lower in r²SCAN than its usual form), tetragonal Pa, grey Sn and orthorhombic S₈.", "The MnS in the mixture lies 45 meV per atom below its usual form, which is in space group Fm-3m (COD 9008675)."]}, "run_times": {"relaxation_and_ground_state": ["The learned potential PET-OMat, first guess at the structure, which DFT may not use (14 atoms): 8 s on 4 vCPUs (Intel Xeon).", "r²SCAN single point, 4 runs (14 atoms, spin-polarised): from 19 s (3×3×3 k-mesh) to 36 s (128 k-points, light settings) on 4 vCPUs (Intel Xeon), summing to 2.0 min.", "r²SCAN single point, 10 runs (spin-polarised): from 12 s (28 atoms, 64 k-points, light settings) to 80 s (28 atoms, 200 k-points) on 16 vCPUs (Intel Xeon), summing to 5.6 min.", "r²SCAN relaxation, 3 runs (spin-polarised): from 46 s (14 atoms, 5×5×5 k-mesh, 7 steps) to 2.0 min (28 atoms, 64 k-points, 6 steps) on 16 vCPUs (Intel Xeon), summing to 4.4 min.", "r²SCAN single point with band energies, 3 runs (14 atoms, 400 k-points, spin-polarised): from 37 s (bands at 39 k-points) to 2.1 min (bands at 15 k-points) on 16 vCPUs (Intel Xeon), summing to 3.6 min.", "r²SCAN single point with density of states (14 atoms, 4×4×4 k-mesh, 8×8×8 k-mesh for the density of states, spin-polarised): 27 s on 16 vCPUs (Intel Xeon).", "r²SCAN+SOC single point with density of states (14 atoms, 4×4×4 k-mesh, 8×8×8 k-mesh for the density of states): 49 s on 16 vCPUs (Intel Xeon).", "Together these used 4.1 vCPU-hours."]}}